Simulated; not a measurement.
{"formula": "CsCrP2SeS6", "space_group": "C2", "property": "effective masses", "method": {"name": "r²SCAN+rVV10 without spin–orbit coupling or phonons, as the bare bands' conductivity masses, averaged over each edge's carriers at 300 K", "program": "The DFT code and BoltzTraP2 26.3.1"}, "notes": ["A carrier's mass is the harmonic mean over directions.", "The distance to the next band is the least at one k-point, among the states within 0.1 eV of the edge.", "The moments are held in their order, which a real crystal may have lost at 300 K. Another order, even of nearly the same energy, can halve or double a heavy mass.", "Values are capped at 50 mₑ. A heavier mass is only rough, and the interpolation's noise can make it far too light.", "The remaining notes are on the crystal's structure and ground state.", "Without a U, the gap in r²SCAN+rVV10 of a compound with moments on an open d shell can be several times too narrow.", "r²SCAN+rVV10 can choose the wrong magnetic order, or give one to a crystal that really has none."], "caution": "Some of these results are doubtful; see the notes after them.", "structure": {"cell": {"a": 8.749, "b": 9.496, "c": 6.854, "beta": 96.82}, "sites": [["Cs", "2a", 0, 0, 0], ["Cr", "2b", 0, 0.6044, 0.5], ["P", "4c", 0.205, 0.2548, 0.577], ["Se", "2b", 0, 0.1069, 0.5], ["S", "4c", 0.1404, 0.4298, 0.7119], ["S", "4c", 0.1556, 0.6335, 0.2333], ["S", "4c", 0.1788, 0.7768, 0.6593]], "relaxed_in": "r²SCAN+rVV10", "starting_structure": "a calculated one from the Open Quantum Materials Database"}, "values": {"electron_mass_mₑ": 5.6, "electron_masses_by_direction_mₑ": {"along b": 2.2, "at 2° from the normal to the bc plane": 14, "at 2° from c": "over 50"}, "electron_density_of_states_mass_mₑ": 7.5, "effective_density_of_conduction_states_at_300_K_per_cm3": 5.1e+20, "distance_to_the_next_conduction_band_of_its_spin_eV": 0.0, "hole_mass_mₑ": 3.5, "hole_masses_by_direction_mₑ": {"along a": 2.7, "along b": 3.0, "normal to the ab plane": 6.9}, "hole_density_of_states_mass_mₑ": 3.6, "effective_density_of_valence_states_at_300_K_per_cm3": 1.7e+20, "distance_to_the_next_valence_band_of_its_spin_eV": 0.08}, "ground_state": {"method": "r²SCAN+rVV10", "program": "dft", "energy_above_hull_meV_per_atom": 1, "magnetic_order": "antiferromagnetic"}, "notes_on_the_results": {"notes": ["Electrons: 2.20 mₑ along b, 14.1 at 2° from the normal to the bc plane and 69 at 2° from c, with a harmonic mean of 5.55. Their density-of-states mass, with all bands and valleys, is 7.46 mₑ. At the edge's own wavevector, the next band of its spin lies 0.09 eV higher. Among the states within 0.1 eV of the edge, that vertical distance falls to zero.", "HSE06 puts a band edge in another valley, so the masses may differ from these.", "The magnetic cell is twice as large as the crystal's primitive cell. That folds the bands, so the next band can be the same one, brought from another wavevector."], "on_the_method": {"known_error": "We have no test on magnets or on bands as narrow as its electrons' and holes', whose masses depend strongly on the functional, and whose real carriers often hop as small polarons."}}, "run_times": {"this_property": ["r²SCAN+rVV10 single point with band energies, 6 runs (22 atoms, 72 k-points, spin-polarised): from 33 s (bands at 1 k-point) to 9.0 min (bands at 320 k-points) on 16 vCPUs (Intel Xeon), summing to 24 min.", "BoltzTraP2, band interpolation and Boltzmann transport (22 atoms, 18 bands, 479 irreducible k-points): 5 s on 4 vCPUs (AMD EPYC).", "Together these used 6.4 vCPU-hours."]}}